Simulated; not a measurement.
{"formula": "SrW4O12", "space_group": "Im-3m", "property": "magnetic ground state among collinear orders", "method": {"name": "r²SCAN+U (U = 3 eV on W)", "program": "dft", "known_error": "On oxides and halides with a U in our tests, it told rightly whether a magnet has a net moment or is an antiferromagnet in 158 of 184, missed measured ordered moments by 0.3 μB on average, and gave an order to 10 of 11 that really have none."}, "notes": ["The moments are spins alone, and a site's is that within a sphere whose radius is about 0.4 of its atom's shortest bond.", "The values with spin–orbit coupling rest on a further run, with no atom moved and the spins started along c. All the others leave it out.", "The polarisation is averaged over about 0.1 eV.", "This is the lowest state found from six collinear starts."], "caution": "Some of these results are doubtful; see the notes after them.", "values": {"magnetic_order": "ferromagnetic", "kind_of_order_is_decided_in_this_method": false, "net_moment_μB_per_formula_unit": 0.44, "magnetisation_T": 0.023, "site_moments_μB": {"W": 0.06}, "spin_polarisation_at_fermi_level_percent": 2, "with_spin_orbit": {"net_spin_moment_μB_per_formula_unit": 0.0}, "without_it_on_the_same_k_points": {"net_spin_moment_μB_per_formula_unit": 0.09}}, "structure": {"cell": {"a": 7.691}, "sites": [["Sr", "2a", 0, 0, 0], ["W", "8c", 0.25, 0.25, 0.25], ["O", "24h", 0, 0.2463, 0.2463]], "relaxed_in": "r²SCAN+U (U = 3 eV on W)", "starting_structure": "a calculated one from the Alexandria database"}, "ground_state": {"method": "r²SCAN+U", "program": "dft", "energy_above_hull_meV_per_atom": 32}, "notes_on_the_results": {"notes": ["Its moments are too faint for the states to be ranked, so the kind of order isn't decided.", "One compound that might be among its lowest competing phases, W₈O₂₁ (from the Materials Project, space group Pbam, with 116 atoms in its primitive cell), went uncalculated, so the energy above the hull may be too low.", "The pairs that O bridges at over 140° are W–O–W at 3.85 Å (178°).", "The ground state's Fermi level lies about 1.3 eV above a gap of about 1.0 eV, with 2 electrons between them for every 17 atoms.", "The crystal comes out as a metal with its U, which suits insulators: a U favours moments, and an order of charges or orbitals that would open a gap can be missed.", "The moments vanish in a run with spin–orbit coupling, so the magnetic order that is given may exist only without it."]}}